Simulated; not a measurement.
{"material": "amorphous HfAl₂O₅", "defect": "C in place of O", "method": "These results are calculated by density functional theory, in the hybrid HSE06 unless a key names another functional. The film is modelled by 6 periodic cells, with no surface, which were chosen from 8 for a low energy and a wide gap. First the learned potential PET-MAD-S 1.6 quenched them from the melt at about 70 K/ps, with springs to keep hot anions from pairing. r²SCAN then aged each by keeping whichever of over 100 local disturbances lowered it, and r²SCAN+rVV10 relaxed it to zero stress. Plain r²SCAN then relaxed its atoms once more. Each site is a random O atom of a cell. The film only relaxes about the defect, and isn't melted or annealed with it, so an impurity that was there during growth may be bonded otherwise. Our plane-wave PAW DFT code relaxed each charge at fixed volume and spin, first in r²SCAN (500 eV) from distorted starts and from the neighbouring charges' structures, and then in HSE06 (450 eV) from the best of those, at the k-point (¼, ¼, ¼), with Γ too for the band edges. Spin–orbit coupling and zero-point motion are left out. Charged cells have Kumagai and Oba's correction, and vertical levels that of Gake et al., both in our own code, with the film's dielectric constants from perturbation theory in r²SCAN, at Γ in one to three of its cells.", "known_error": "In our tests, mostly on vacancies, H and main-group guests in oxides and nitrides, a site's thermodynamic level in HSE06 moved by 0.05 eV in VASP at the same structures (root mean square), by 0.2 in a cell four times as large, and by 0.2 with 60% more starts, which moved a mean of six sites by 0.1. Most hardly moved, and a few by 1 eV or more. Those starts moved HSE06's vertical levels by 0.4 eV, and formation energies in both HSE06 and r²SCAN by 0.2, apart from two sites in Si₃N₄. Where we compared them, HSE06's gaps of such cells lay from about 1.5 eV under measured ones (SiO₂ and AlN) to about 1 over (Nb₂O₅), so whether a level near an edge is in a real film's gap isn't settled.", "check_against_measurements": "In HSE06, eleven vertical levels in amorphous oxides were 0.9 eV from measured absorption, photoemission and detrapping energies (root mean square), which misses our bar of 0.6, though an absorption also has the attraction that these leave out. The error in a change was 1.2 eV, against 2.1 for predicting none. HSE06's thermodynamic levels in two silicate glasses failed against redox potentials in melts: under 80% of pairs were in order, and changes were worse than predicting none. A melt compensates each charge and these cells don't, and the errors follow the defect's charge, by about 1 eV for each unit.", "definitions": "A level is the Fermi level at which two relaxed charges are equal in energy, whatever barrier lies between them. A vertical level keeps the atoms of its first charge, and has no attraction between electron and hole. Each method's edges are its own highest filled and lowest empty levels of the same cell with nothing added. They can be tail states, and they and the film's own traps can lie on the miscoordinated atoms that a fast quench leaves. U is the level at which a charge gains an electron less that at which it loses one. It is given only at sites where every carrier is on or beside the defect, so its mean needn't be the difference of the mean levels. A carrier counts as spread if under about half of it lies in a sphere of 15 atoms' volume. So small a cell can't hold a shallow, hydrogen-like state. A state with no unpaired electron is spin-restricted. Each method has its own state of each charge, which is the lowest that it found, except that one with a spread carrier has to be 0.7 eV lower to count, and one with a carrier trapped elsewhere 0.5 eV. Charges that weren't tried can be lower, as the film itself can trap further carriers. A bond is any contact within 0.45 Å of the covalent radii's sum that no third atom bridges at over 80°. Formation energies have the Fermi level at the method's own valence edge, and exchange atoms with graphite and O₂ molecules. They leave out what the glass itself gained, where undoing the defect shows a gain. An atom's spin or share is that in its Voronoi cell.", "charges_tried": ["+2", "+1", "0", "−1", "−2"], "site": "2 of 6", "place_angstrom": [9.13, 8.64, 3.42], "bonds_of_the_O_that_was_there_in_r2scan": "Al at 1.79, Hf at 2.03, Hf at 2.10 Å", "the_host_cells_atoms_by_number_of_bonds_in_r2scan": {"Al": {"4": 13, "5": 8, "6": 7}, "Hf": {"6": 6, "7": 7, "8": 1}, "O": {"2": 2, "3": 49, "4": 19}}, "structure_before_relaxing_made_from_the_r2scan_host": {"lattice_angstrom": [[10.732, -0.236, -0.228], [-0.23, 10.615, 0.02], [-0.227, 0.023, 10.949]], "positions_angstrom": {"Al1": [4.7, 9.43, 9.65], "Al2": [2.92, 1.14, 8.83], "Al3": [5.49, 3.4, 0.52], "Al4": [5.31, 6.59, 3.25], "Al5": [2.24, 4.52, 8.93], "Al6": [5.73, 9.26, 7.14], "Al7": [6.22, 8.2, 0.74], "Al8": [2.58, 7.55, 4.81], "Al9": [5.25, 9.54, 4.17], "Al10": [9.05, 7.23, 0.06], "Al11": [7.95, 2.32, 3.15], "Al12": [4.5, 2.11, 3.25], "Al13": [7.86, 7.38, 3.32], "Al14": [5.04, 6.18, 6.59], "Al15": [5.91, 1.43, 9.15], "Al16": [9.43, 2.27, 7.7], "Al17": [-0.6, 1.37, 5.15], "Al18": [4.65, 0.27, 1.13], "Al19": [2.67, 4.89, 3.55], "Al20": [5.08, 3.78, 8.22], "Al21": [10.55, 3.86, 3.59], "Al22": [0.62, 2.43, 10.45], "Al23": [8.09, 4.91, 1.52], "Al24": [1.06, 1.83, 2.57], "Al25": [8.66, 4.99, 9.36], "Al26": [5.43, 4.01, 4.84], "Al27": [6.66, 6.83, 8.88], "Al28": [0.74, 5.28, 6.14], "Hf29": [8.53, -0.19, 9.1], "Hf30": [0.55, 10.45, 7.16], "Hf31": [2.9, 3.01, 6.3], "Hf32": [6.69, 1.67, 5.87], "Hf33": [3.79, 6.57, 0.07], "Hf34": [2.6, 7.97, 8.03], "Hf35": [10.46, 7.96, 4.89], "Hf36": [9.47, 9.7, 1.72], "Hf37": [1.23, 9.52, 10.48], "Hf38": [2.37, 10.08, 3.18], "Hf39": [0.43, 5.35, 0.76], "Hf40": [8.85, 2.06, 0.38], "Hf41": [9.8, 7.6, 8.19], "Hf42": [8.47, 5.2, 6.17], "O43": [7.37, 1.32, 10.04], "O44": [5.61, 3.12, 9.79], "O45": [8.56, 1.0, 2.12], "O46": [9.34, 3.96, -0.15], "O47": [6.26, 10.12, 8.63], "O48": [1.96, 6.53, 0.77], "O49": [9.52, 6.05, 1.44], "O50": [4.96, 7.33, 1.59], "O51": [10.24, 9.81, 8.72], "O52": [1.07, 6.51, 4.94], "O53": [5.51, 7.72, 10.0], "O54": [2.69, 1.59, 3.19], "O55": [4.2, 3.96, 3.42], "O56": [10.38, 6.22, 6.79], "O57": [1.9, 4.11, 4.96], "O58": [4.45, 4.78, 0.48], "O59": [4.18, 9.16, 7.9], "O60": [0.35, -0.11, 5.1], "O61": [10.02, 4.21, 5.24], "O62": [8.95, 3.92, 7.9], "O63": [4.89, 0.15, 2.99], "O64": [1.16, 4.1, 10.24], "O65": [5.64, 5.45, 8.22], "O66": [8.44, 1.53, 4.71], "O67": [5.61, 9.82, 0.44], "O68": [3.46, 6.46, 3.61], "O69": [-0.24, 8.7, 0.62], "O70": [7.01, 5.95, 2.56], "O71": [1.09, 4.65, 2.64], "O72": [3.33, 3.12, 8.55], "O73": [2.4, 1.25, 7.08], "O74": [1.44, 8.68, 6.45], "O75": [8.18, 8.29, 9.41], "O76": [8.15, 6.2, 7.97], "O77": [7.16, 3.35, 1.19], "O78": [6.3, 2.51, 3.73], "O79": [7.91, 8.2, 1.21], "O80": [7.03, 3.76, 5.82], "O81": [9.57, 8.8, 6.56], "O82": [0.73, 0.12, 2.37], "O83": [0.29, 2.5, 1.15], "O84": [4.73, 2.02, 1.36], "O85": [9.45, 0.06, -0.01], "O86": [5.92, 10.25, 5.67], "O87": [3.42, 6.95, 6.39], "O88": [2.99, 6.09, 9.05], "O89": [5.65, 2.14, 7.56], "O90": [9.93, 6.18, 9.88], "O91": [-0.16, 1.77, 6.82], "O92": [1.49, 4.33, 7.38], "O93": [4.53, 2.18, 5.2], "O94": [6.24, 8.18, 3.67], "O95": [9.89, 1.83, 9.33], "O96": [4.4, 0.63, 9.7], "O97": [8.98, 3.76, 2.75], "O98": [2.82, 10.04, 1.22], "O99": [1.99, 10.06, 8.61], "O100": [8.11, 1.12, 7.39], "O101": [6.15, 7.59, 7.14], "O102": [7.46, 5.95, 10.43], "O103": [1.76, 1.18, 10.21], "O104": [3.13, 8.56, 10.18], "O105": [1.31, 8.53, 3.74], "O106": [0.9, 7.92, 9.18], "O107": [0.13, 2.37, 3.92], "O108": [3.63, 9.02, 4.52], "O109": [5.69, 5.81, 4.9], "O110": [8.69, 6.62, 4.74], "O111": [4.43, 4.34, 6.48], "C112": [9.13, 8.64, 3.42]}}, "gap_in_hse06_ev": 5.89, "gap_in_r2scan_ev": 4.81, "levels": [{"charges": "+2/+1", "above_valence_edge_in_hse06_ev": 2.38, "below_conduction_edge_in_hse06_ev": 3.5, "above_valence_edge_in_r2scan_ev": 1.54}, {"charges": "+1/0", "above_valence_edge_in_hse06_ev": 3.07, "below_conduction_edge_in_hse06_ev": 2.81, "above_valence_edge_in_r2scan_ev": 2.26}, {"charges": "0/−1", "above_valence_edge_in_hse06_ev": 3.84, "below_conduction_edge_in_hse06_ev": 2.04, "above_valence_edge_in_r2scan_ev": 2.89}, {"charges": "−1/−2", "above_valence_edge_in_hse06_ev": 3.39, "below_conduction_edge_in_hse06_ev": 2.5, "above_valence_edge_in_r2scan_ev": 2.62}, {"charges": "0/−2", "above_valence_edge_in_hse06_ev": 3.61, "below_conduction_edge_in_hse06_ev": 2.27, "above_valence_edge_in_r2scan_ev": 2.75}], "vertical_levels": [{"from_charge": "+2", "to_charge": "+1", "above_valence_edge_in_hse06_ev": 3.81, "below_conduction_edge_in_hse06_ev": 2.07}, {"from_charge": "+1", "to_charge": "+2", "above_valence_edge_in_hse06_ev": 1.1, "below_conduction_edge_in_hse06_ev": 4.79}, {"from_charge": "+1", "to_charge": "0", "above_valence_edge_in_hse06_ev": 4.53, "below_conduction_edge_in_hse06_ev": 1.35}, {"from_charge": "0", "to_charge": "+1", "above_valence_edge_in_hse06_ev": 1.69, "below_conduction_edge_in_hse06_ev": 4.2}, {"from_charge": "−1", "to_charge": "0", "above_valence_edge_in_hse06_ev": 1.39, "below_conduction_edge_in_hse06_ev": 4.49}, {"from_charge": "−1", "to_charge": "−2", "above_valence_edge_in_hse06_ev": 4.68, "below_conduction_edge_in_hse06_ev": 1.21}, {"from_charge": "−2", "to_charge": "−1", "above_valence_edge_in_hse06_ev": 2.12, "below_conduction_edge_in_hse06_ev": 3.77}], "u_by_charge_in_hse06_ev": {"+1": 0.69, "0": 0.77, "−1": -0.46}, "gained_by_the_glass_itself_in_hse06_ev": 0.18, "gained_by_the_glass_itself_in_r2scan_ev": 0.26, "states_in_hse06": [{"charge": "+2", "unpaired_electrons": 0, "carriers": "on or beside the defect", "lowest_of_the_charges_tried_at_fermi_levels": "below 2.38 eV", "formation_energy_in_r2scan_ev": 4.81, "correction_included_in_hse06_ev": 0.55, "bonds_of_the_added_C": "O at 1.26, Hf at 2.26, Al at 2.36 Å", "new_bonds_between_anions": ["O81–C112 at 1.26 Å"], "other_minima": [{"uncorrected_energy_over_this_in_hse06_ev": 0.08, "unpaired_electrons": 0}], "unpaired_electrons_tried_in_either_method": [0, 2], "starts": {"HSE06": 2, "r²SCAN": 16}, "largest_force_ev_per_angstrom": 0.017, "relaxed_positions_of_atoms_that_moved_over_0.15_angstrom": {"Al2": [2.93, 1.15, 9.03], "Al16": [9.47, 2.28, 7.55], "Al17": [-0.53, 1.24, 5.0], "Al18": [4.64, 0.22, 1.3], "Hf29": [8.53, -0.19, 8.95], "Hf30": [0.75, 10.62, 7.08], "Hf35": [10.56, 7.63, 4.87], "Hf36": [9.4, 9.81, 1.58], "Hf37": [1.36, 9.49, 10.77], "Hf38": [2.27, 10.21, 3.5], "O43": [7.45, 1.37, 9.87], "O45": [8.46, 1.02, 1.97], "O51": [9.76, 9.57, 7.76], "O52": [1.21, 6.39, 4.96], "O54": [2.69, 1.67, 3.04], "O56": [10.31, 6.3, 6.65], "O60": [1.21, 0.3, 5.05], "O73": [2.55, 1.27, 7.29], "O74": [1.09, 8.62, 6.65], "O79": [7.94, 8.18, 1.39], "O81": [9.45, 9.63, 4.91], "O85": [9.54, 0.1, -0.17], "O91": [-0.14, 1.74, 6.65], "O95": [10.07, 1.71, 9.09], "O98": [2.82, 9.97, 1.43], "O99": [1.78, 10.12, 8.81], "O103": [1.84, 1.2, 10.46], "O106": [0.86, 8.0, 9.34], "O107": [0.05, 2.33, 3.78], "C112": [9.13, 9.25, 3.75]}}, {"charge": "+1", "unpaired_electrons": 1, "carriers": "on or beside the defect", "lowest_of_the_charges_tried_at_fermi_levels": "above 2.38 eV and below 3.07 eV", "formation_energy_in_r2scan_ev": 6.35, "correction_included_in_hse06_ev": 0.15, "bonds_of_the_added_C": "O at 1.37, Al at 2.16, Hf at 2.20, Hf at 2.37 Å", "new_bonds_between_anions": ["O81–C112 at 1.37 Å"], "atoms_with_most_spin": [{"atom": "C112", "spin": 0.6}, {"atom": "O81", "spin": 0.17, "from_the_added_atom_angstrom": 1.4, "bonds": "C at 1.37, Al at 1.95, Hf at 2.19, Hf at 2.84 Å"}], "unpaired_electrons_tried_in_either_method": [1, 3], "starts": {"HSE06": 1, "r²SCAN": 17}, "largest_force_ev_per_angstrom": 0.044, "relaxed_positions_of_atoms_that_moved_over_0.15_angstrom": {"Al2": [2.92, 1.16, 9.03], "Al16": [9.49, 2.26, 7.47], "Al17": [-0.6, 1.04, 4.93], "Al18": [4.67, 0.23, 1.29], "Al21": [10.56, 3.7, 3.62], "Al23": [8.06, 4.91, 1.75], "Al24": [1.07, 1.84, 2.4], "Hf30": [0.75, 10.61, 7.04], "Hf35": [10.56, 7.69, 4.82], "Hf37": [1.34, 9.52, 10.79], "Hf38": [2.27, 10.21, 3.46], "Hf39": [0.41, 5.18, 0.73], "O43": [7.47, 1.37, 9.89], "O45": [8.43, 1.02, 1.98], "O46": [9.43, 3.86, -0.41], "O51": [9.78, 9.57, 7.77], "O52": [1.22, 6.38, 4.94], "O54": [2.7, 1.69, 3.0], "O56": [10.34, 6.31, 6.64], "O57": [1.83, 3.96, 4.95], "O60": [1.25, 0.25, 5.0], "O62": [9.0, 3.92, 7.76], "O73": [2.52, 1.29, 7.29], "O74": [1.12, 8.62, 6.63], "O75": [8.31, 8.32, 9.47], "O81": [9.43, 9.56, 5.02], "O82": [0.76, 0.1, 2.22], "O85": [9.58, 0.14, -0.15], "O91": [-0.16, 1.68, 6.55], "O95": [10.14, 1.63, 8.96], "O98": [2.87, 9.96, 1.41], "O99": [1.78, 10.13, 8.8], "O103": [1.84, 1.2, 10.46], "O106": [0.86, 8.02, 9.35], "O107": [0.01, 2.21, 3.74], "C112": [9.13, 9.22, 3.72]}}, {"charge": "0", "unpaired_electrons": 0, "carriers": "on or beside the defect", "lowest_of_the_charges_tried_at_fermi_levels": "above 3.07 eV and below 3.61 eV", "formation_energy_in_r2scan_ev": 8.61, "bonds_of_the_added_C": "O at 1.46, Hf at 2.10, Al at 2.14, Al at 2.22, Hf at 2.27 Å", "new_bonds_between_anions": ["O81–C112 at 1.46 Å"], "unpaired_electrons_tried_in_either_method": [0, 2], "starts": {"HSE06": 1, "r²SCAN": 16}, "largest_force_ev_per_angstrom": 0.007, "relaxed_positions_of_atoms_that_moved_over_0.15_angstrom": {"Al2": [2.9, 1.13, 9.01], "Al8": [2.72, 7.47, 4.79], "Al13": [7.87, 7.64, 3.34], "Al16": [9.5, 2.23, 7.4], "Al17": [-0.7, 0.83, 4.83], "Al18": [4.7, 0.24, 1.29], "Al21": [10.61, 3.6, 3.66], "Al23": [8.07, 4.9, 1.83], "Al24": [1.07, 1.79, 2.37], "Hf30": [0.7, 10.6, 7.02], "Hf34": [2.51, 8.03, 8.16], "Hf35": [10.63, 7.81, 4.75], "Hf37": [1.3, 9.56, 10.83], "Hf38": [2.28, 10.16, 3.42], "Hf39": [0.4, 5.13, 0.74], "O43": [7.47, 1.38, 9.9], "O45": [8.39, 1.0, 1.99], "O46": [9.44, 3.81, -0.46], "O48": [1.93, 6.35, 0.8], "O49": [9.49, 5.88, 1.34], "O51": [9.8, 9.57, 7.83], "O52": [1.27, 6.37, 4.94], "O54": [2.69, 1.66, 3.02], "O56": [10.35, 6.3, 6.65], "O57": [1.79, 3.91, 4.93], "O59": [4.09, 9.23, 8.0], "O60": [1.16, 0.06, 4.94], "O62": [9.02, 3.91, 7.72], "O66": [8.37, 1.39, 4.64], "O70": [7.04, 6.04, 2.7], "O73": [2.47, 1.3, 7.26], "O74": [1.14, 8.61, 6.65], "O81": [9.29, 9.42, 5.21], "O82": [0.83, 0.07, 2.06], "O83": [0.22, 2.59, 1.04], "O85": [9.6, 0.14, -0.12], "O91": [-0.21, 1.62, 6.45], "O95": [10.18, 1.59, 8.89], "O98": [2.92, 9.95, 1.39], "O99": [1.76, 10.14, 8.8], "O102": [7.49, 5.96, 10.28], "O103": [1.84, 1.21, 10.46], "O105": [1.41, 8.37, 3.68], "O106": [0.85, 8.04, 9.37], "O107": [-0.01, 2.1, 3.71], "O110": [8.79, 6.7, 4.61], "C112": [9.19, 9.26, 3.76]}}, {"charge": "−1", "unpaired_electrons": 1, "carriers": "on or beside the defect", "formation_energy_in_r2scan_ev": 11.5, "correction_included_in_hse06_ev": 0.07, "bonds_of_the_added_C": "Al at 2.07, Hf at 2.19, Al at 2.21, Hf at 2.31 Å", "atoms_with_most_spin": [{"atom": "C112", "spin": 0.77}], "unpaired_electrons_tried_in_either_method": [1], "starts": {"HSE06": 1, "r²SCAN": 14}, "largest_force_ev_per_angstrom": 0.036, "relaxed_positions_of_atoms_that_moved_over_0.15_angstrom": {"Al13": [7.84, 7.62, 3.43], "Al16": [9.46, 2.22, 7.42], "Al17": [-0.73, 0.78, 4.82], "Al18": [4.58, 0.25, 1.26], "Al19": [2.49, 5.01, 3.72], "Al21": [10.57, 3.62, 3.69], "Al23": [8.06, 4.95, 1.84], "Hf36": [9.34, 9.74, 1.64], "Hf38": [2.15, 10.08, 3.35], "Hf39": [0.38, 5.18, 0.75], "O45": [8.36, 1.05, 2.01], "O46": [9.43, 3.88, -0.39], "O52": [1.32, 6.26, 4.91], "O55": [4.05, 3.99, 3.56], "O56": [10.4, 6.27, 6.65], "O57": [1.71, 3.85, 4.95], "O60": [0.97, -0.06, 4.97], "O62": [9.0, 3.9, 7.75], "O66": [8.32, 1.37, 4.67], "O70": [7.03, 6.1, 2.67], "O73": [2.34, 1.33, 7.2], "O74": [1.52, 8.53, 6.44], "O77": [7.18, 3.52, 1.15], "O81": [9.74, 8.85, 6.49], "O82": [0.66, 0.09, 2.22], "O85": [9.5, 0.2, -0.06], "O91": [-0.31, 1.44, 6.54], "O95": [10.0, 1.74, 9.01], "O102": [7.5, 5.99, 10.27], "O105": [1.26, 8.35, 3.7], "O107": [-0.08, 2.13, 3.78], "C112": [9.09, 9.24, 3.75]}}, {"charge": "−2", "unpaired_electrons": 0, "lowest_of_the_charges_tried_at_fermi_levels": "above 3.61 eV", "formation_energy_in_r2scan_ev": 14.12, "correction_included_in_hse06_ev": 0.38, "bonds_of_the_added_C": "Al at 1.97, Hf at 2.12, Al at 2.14, Hf at 2.14 Å", "unpaired_electrons_tried_in_either_method": [0], "starts": {"HSE06": 1, "r²SCAN": 8}, "largest_force_ev_per_angstrom": 0.018, "relaxed_positions_of_atoms_that_moved_over_0.15_angstrom": {"Al9": [5.12, 9.64, 4.28], "Al13": [7.79, 7.73, 3.62], "Al16": [9.47, 2.2, 7.38], "Al17": [-0.82, 0.71, 4.78], "Al18": [4.61, 0.25, 1.28], "Al19": [2.47, 5.02, 3.76], "Al21": [10.61, 3.57, 3.72], "Al23": [8.07, 4.99, 1.91], "Al24": [1.0, 1.77, 2.44], "Hf36": [9.32, 9.69, 1.65], "Hf38": [2.12, 10.05, 3.31], "Hf39": [0.38, 5.15, 0.76], "O43": [7.44, 1.42, 9.95], "O45": [8.31, 1.07, 2.01], "O46": [9.44, 3.85, -0.41], "O48": [1.92, 6.36, 0.79], "O49": [9.48, 5.92, 1.35], "O52": [1.44, 6.16, 4.93], "O55": [4.02, 3.98, 3.6], "O57": [1.68, 3.73, 4.91], "O60": [0.89, -0.16, 4.95], "O62": [9.0, 3.88, 7.75], "O66": [8.29, 1.41, 4.66], "O70": [7.06, 6.19, 2.71], "O73": [2.33, 1.34, 7.19], "O74": [1.53, 8.54, 6.43], "O75": [8.2, 8.33, 9.25], "O77": [7.19, 3.57, 1.19], "O78": [6.22, 2.7, 3.7], "O79": [7.92, 8.23, 1.03], "O81": [9.74, 8.86, 6.52], "O82": [0.69, 0.07, 2.15], "O85": [9.54, 0.23, -0.06], "O91": [-0.33, 1.4, 6.49], "O94": [6.07, 8.26, 3.81], "O95": [10.05, 1.72, 8.95], "O97": [8.94, 3.74, 2.92], "O102": [7.51, 5.99, 10.25], "O105": [1.3, 8.28, 3.68], "O107": [-0.11, 2.06, 3.75], "O108": [3.5, 9.11, 4.59], "C112": [9.04, 9.24, 3.71]}}]}